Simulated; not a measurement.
{"formula": "CrTi2S4", "space_group": "C2/m", "property": "plasma frequency and Fermi velocity", "method": {"name": "r²SCAN", "program": "The DFT code and BoltzTraP2 26.3.1", "known_error": "In our tests on 28 metals, its plasma frequencies missed the measured ones by 13% in the median and were mostly too high, most of all in the magnets Fe and FeSn, at 1.7 and 2.6 times the measured."}, "notes": ["BoltzTraP2 interpolated the bands from 628 irreducible k-points. The sums over the Fermi surface are at 300 K, without spin–orbit coupling. The plasma frequency is Drude's, unscreened. All electrons are taken to have one mean free path λ, which isn't calculated. Correlations that make electrons heavier are left out.", "These are the figures of the magnetic order that is given, and can change much with that order.", "The remaining notes are on the crystal's structure and ground state.", "Without a U, r²SCAN can turn an insulating sulfide or selenide with moments into a metal, as r²SCAN did GaV₄S₈ in our tests, though most such metals had no gap in HSE06 either.", "r²SCAN can give a metal moments that are too large, or that the real one lacks, and can choose the wrong order."], "structure": {"cell": {"a": 13.146, "b": 3.436, "c": 5.944, "beta": 117.51}, "sites": [["Cr", "2a", 0, 0, 0], ["Ti", "4i", 0.2576, 0, 0.2446], ["S", "4i", 0.1216, 0, 0.7921], ["S", "4i", 0.371, 0, 0.7103]], "relaxed_in": "r²SCAN", "starting_structure": "a calculated one from the Alexandria database"}, "values": {"plasma_frequency_eV": 2.05, "rms_fermi_velocity_1e5_m_per_s": 3.03, "resistivity_times_mean_free_path_1e-16_ohm_m2": 37.9, "lowest_plasma_frequency_eV": 1.24, "highest_plasma_frequency_eV": 2.71, "resistivity_times_mean_free_path_along_best_axis_1e-16_ohm_m2": 23.4, "resistivity_times_mean_free_path_along_worst_axis_1e-16_ohm_m2": 78.9}, "ground_state": {"method": "r²SCAN", "program": "dft", "energy_above_hull_meV_per_atom": 3, "magnetic_order": "antiferromagnetic"}, "notes_on_the_results": {"notes": ["The plasma frequency is 2.71 eV at 2° from c, 1.91 along b and 1.24 at 2° from the normal to the bc plane, with a root mean square of 2.05. On their own k-mesh, these sums have 0.30 states per eV and atom at the Fermi level.", "The resistivity times λ is 23.4 × 10⁻¹⁶ Ω m² along c, 42.3 along b and 78.9 normal to the bc plane, with a harmonic mean of 37.9."]}, "run_times": {"this_property": ["r²SCAN single point with band energies, 5 runs (14 atoms, 360 k-points, spin-polarised): from 32 s (bands at 88 k-points) to 51 s (bands at 628 k-points) on 16 vCPUs (AMD EPYC), summing to 3.4 min.", "BoltzTraP2, band interpolation and Boltzmann transport, 3 runs (14 atoms, 16 bands): from 4 s (88 irreducible k-points) to 7 s (628 irreducible k-points) on 4 vCPUs (AMD EPYC), summing to 16 s.", "Together these used 56 vCPU-minutes."]}}